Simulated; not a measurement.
{"title": "A matched pair for the selective deposition of TiO₂: TiCl₄, with no inhibitor, on Ru(0001) and on TiO₂", "precursor": "TiCl₄ [titanium tetrachloride]", "series": ["Selective deposition: TiCl₄ [titanium tetrachloride], with no inhibitor, on two surfaces. The first is each member in turn, and the second is amorphous TiO₂ with 4.1 OH per nm²", "Selective deposition: each precursor, with no inhibitor, on two surfaces. The first is bare Ru(0001), and the second is amorphous TiO₂ with 4.1 OH per nm²"], "method": "Plane-wave PAW DFT, on periodic slabs. Learned potentials quenched any glass and proposed the poses and paths, and r²SCAN+rVV10 refined the lowest, so it gives the structures, bond lengths and charges. The other functionals' energies are single points on those structures, with hybrids only where the slab has a gap. A lower pose or path may exist, and only a few sorts of first reaction were searched.", "known_errors": "Such calculations failed our test of whether they predict a measured selectivity. A kinetic rule, which we fixed beforehand, turned their energies into a call of growth on one surface, on the other, or with no selectivity. It was right for 22 of 50 published cases (44%), where always saying “no selectivity” is right for 25. Of the 25 selective cases it got 6 and had 3 backwards, and it called 9 of the other 25 selective. Where all the functionals agreed it was right for 19 of 38. On 24 further cases it got 11, as does that same guess. This tests the slabs, the energies and that rule together, and says nothing of any one energy's accuracy. The simpler comparisons of rates that are given here weren't tested themselves, and neither they nor the methods' agreement should be read as a forecast of whether or where a film grows. Each surface is one small, ideal patch, which is taken to stay as it is. A rate is that of the most reactive site that was found, however scarce, so a face with few such sites can seem as reactive as one with many. Steps, grain boundaries, dirt, later reactions, the precursor's decomposition in the gas and the growth of nuclei are left out, so a ratio of first steps' rates isn't a film's selectivity. This method's transition states missed our check against measurements: r²SCAN+rVV10 put 18 of 19, mostly of small molecules on silicon and metals, lower against the gas than experiments do, and was off by 0.38 eV on average (76% of their mean size, or 3.7 decades in a rate at 250 °C), and rev-vdW-DF2 by 0.30 eV (59%). A second check judged r²SCAN+rVV10's mean errors by pass marks that we fixed beforehand. Its measurements are mostly of small molecules, and its desorptions mostly of weakly bound ones, near 200 K. The 55 free-energy barriers to desorption from metals were 22% off, mostly too high, which passes, but is no better than guessing one value for all (rev-vdW-DF2 was 30% off, mostly too low, and misses). Without Au and Ag r²SCAN+rVV10's error is 32%, which would miss. The 31 on bare oxides and graphite were 18% off, which passes (rev-vdW-DF2 was 29% off, and misses). The 20 prefactors of desorption were 1.5 decades off, mostly too high, which only just passes, but is no better than guessing one value for all. The 16 free-energy barriers to a first reaction on metals were 26% off, mostly too low, which misses (rev-vdW-DF2 was 26% off, mostly too low, and misses). The 14 free-energy barriers to a layer's decomposition on metals were 51% off, mostly too high, which misses, and is no better than guessing one value for all (rev-vdW-DF2 was 50% off, and misses). The worst was four times too high, in a perfect layer that left its fragments no free site, and 3 more layers gave no value. The 10 chances that a precursor reacts at a collision were 4.2 decades off, too high in 8, which misses, and is no better than guessing one value for all (rev-vdW-DF2 was 4.0 decades off, too high in 8, and misses). About half of those references are our estimates from the dose that saturates a face, whereas the calculation is for its best site. The 12 chances that H₂ or CH₄ reacts at a collision with a metal were 1.6 decades off, too high in 12, which passes (rev-vdW-DF2 was 1.0 decades off, too high in 10, and passes). The 43 full layers' densities were 27% off, which misses. On metals the outcome was right for 42 of 43 molecules that react on heating, and 18 of 27 that leave whole, which misses. Another 5 of its slowest cases hadn't ended. No rate was checked for a precursor of Mo, Ru or Hf, on a native oxide, or for any precursor on a layer.", "definitions": "Energies are electronic ones, in eV, with no zero-point term. A binding energy, a top and a reaction energy count from the surface and the molecule apart, and are negative where they lie lower. A reaction's top is its highest saddle, or what stands in for one, and its products may lie higher still. Its barrier is that top above the whole molecule's bound state, as it's given. No barrier was searched between that state and the gas or a path's start, so the desorption barrier is taken as the binding's size. A reaction's values are those of the site where its path was followed, and its product may lie lower at another. A table of the fastest reaction's rates takes each method's own fastest at each temperature. A star marks what is bound to the surface, and ·H a molecule or ligand that has taken up a hydrogen.", "rates": {"about": "Rates are by transition-state theory, from each named method's energies on r²SCAN+rVV10's structures, with a value for each temperature. The spread is the range of the methods' logarithms. rev-vdW-DF2 and optB88-vdW are close kin, so their agreement shows little. Gases are ideal, with their translation, rigid rotation, symmetry number and spin. Calculated vibrations are r²SCAN+rVV10's harmonic ones, of the whole molecule and of the surface's light atoms that it engages. A small imaginary one counts as real, and any under 50 cm⁻¹ is raised to that. Estimated vibrations come from a rule of ours, which turns a gas's rigid motions into soft vibrations and is fitted to calculated ones, so their prefactors are only typical ones. On 919 calculated states, most of them outside that fit, it misses the free energy's thermal part by 12% on average (about 13-fold in a rate at 280 °C), and by far more with bulky ligands, so it's shifted to match a like calculated state where there is one. Every site is taken to cover 0.2 nm², to match the calculated one, to ignore its neighbours and to trap each molecule that strikes it while it's empty. Desorption follows from that by detailed balance. “At once” marks a constant over kT/h, about 10¹³ s⁻¹, where this theory fails and no spread is given. A reaction's rate is how fast an unreacted site is converted for good, if that were its only reaction. A product can fall back until its by-product leaves, or until a further step uses it up, which is assumed to take a second. Only the time that a site spends unreacted is counted, so a rate can exceed that step's. The rate includes the wait for a molecule, so it can't exceed the collisions, and methods that all reach that limit may still differ on the barrier. Tunnelling, other conformers and a weakly bound molecule's free gliding are left out, so the spread isn't the whole error. These are single steps on an ideal face, and not rates of growth.", "celsius": [150, 250, 350], "pressures_Pa": {"precursor": 10}}, "surfaces": {"Ru(0001)": {"is": "bare Ru(0001)", "work_function_eV": {"r²SCAN+rVV10": 5.15}}, "TiO₂": {"is": "amorphous TiO₂ with 4.1 OH per nm²", "note": "This is one patch of 1.5 nm² of one glass, whose sites differ from each other and from other patches'. It has a hollow about 5 Å deep. In r²SCAN+rVV10 its three water molecules gain 1.35, 1.05 and 0.44 eV in turn, so the last is too weakly bound to stay even in moist air, and the second would probably desorb in a hot, dry reactor.", "slab's_band_edges_from_the_vacuum_eV": {"r²SCAN+rVV10": {"highest_filled": -7.82, "lowest_empty": -4.6}, "HSE06-D3(BJ)": {"highest_filled": -8.55, "lowest_empty": -4.15}}}}, "precursor_on_the_clean_surfaces": {"Ru(0001)": {"cell": "1.01 nm², 64 atoms before the gas, 3×3 k-points and 510 eV", "whole_molecule": {"held_by": "1 bond between its Ti and the face's Ru and 6 bonds between its Cl and the face's Ru", "shortest_distances_Å": {"its Ti to the face's Ru": 2.19, "its Cl to the face's Ru": 2.5}, "its_most_stretched_bond": "Ti–Cl, by 14%", "bader_charge_of_the_bound_molecule_e": -0.73, "binding_energy_eV": {"r²SCAN+rVV10": -3.53, "rev-vdW-DF2": -2.96, "optB88-vdW": -2.89, "spread": "0.64 eV (18%)"}, "vibrations": "calculated", "desorption": {"log10_prefactor_per_second_at_250_C": 17.2, "log10_rate_constant_per_second": {"r²SCAN+rVV10": [-23.6, -15.8, -10.5], "rev-vdW-DF2": [-16.8, -10.3, -5.9], "optB88-vdW": [-16.0, -9.7, -5.4], "spread": [7.6, 6.1, 5.1]}}}, "fastest_reaction_by_r²SCAN+rVV10_at_250_C": {"equation": "TiCl₄ → TiCl₃* + Cl*", "doubts": ["Some of these results are doubtful; see the notes after them."], "sort": "scission of its Ti–Cl bond", "lengths_at_its_top_Å": {"Ti–Cl, parting": 3.26}, "bader_charge_of_the_gas's_atoms_at_its_end_e": -0.66, "barrier_eV": {"r²SCAN+rVV10": 0.2, "rev-vdW-DF2": 0.19, "optB88-vdW": 0.22, "spread": "0.03 eV (15%)"}, "top_eV": {"r²SCAN+rVV10": -3.33, "rev-vdW-DF2": -2.77, "optB88-vdW": -2.67, "spread": "0.66 eV (20%)"}, "reaction_energy_eV": {"r²SCAN+rVV10": -3.55, "rev-vdW-DF2": -2.99, "optB88-vdW": -2.93, "spread": "0.62 eV (17%)"}, "vibrations": "calculated", "log10_prefactor_per_second_at_250_C": 12.8, "notes_on_the_results": {"doubts": ["By r²SCAN+rVV10 at 250 °C its product mostly falls back, so its rate rests on the assumed further step, and would be higher if that is quicker, as when its parts move apart on the metal or one of them desorbs.", "One of its bonds parts where no saddle was located, so its saddle is that of another stage."]}}, "log10_rate_of_the_fastest_reaction_per_site_per_second": {"r²SCAN+rVV10": [0.8, 0.8, 0.8], "rev-vdW-DF2": [1.0, 0.9, 0.9], "optB88-vdW": [1.1, 1.0, 0.9], "spread": [0.3, 0.2, 0.1]}}, "TiO₂": {"cell": "1.46 nm², 117 atoms before the gas, 1×1 k-points and 540 eV", "doubts": ["Some of these results are doubtful; see the notes after them."], "whole_molecule": {"held_by": "2 bonds between its Ti and the face's O and 1 bond between its Cl and the face's Ti", "shortest_distances_Å": {"its Ti to the face's O": 2.02, "its Cl to the face's Ti": 2.48}, "its_most_stretched_bond": "Ti–Cl, by 22%", "bader_charge_of_the_bound_molecule_e": -0.09, "binding_energy_eV": {"r²SCAN+rVV10": -1.56, "rev-vdW-DF2": -1.23, "optB88-vdW": -1.43, "HSE06-D3(BJ)": -1.8, "ωB97M-V": -1.59, "spread": "0.57 eV (37%)"}, "vibrations": "calculated", "desorption": {"log10_prefactor_per_second_at_250_C": 17.6, "log10_rate_constant_per_second": {"r²SCAN+rVV10": [0.4, 3.7, 6.0], "rev-vdW-DF2": [4.4, 7.0, 8.7], "optB88-vdW": [2.0, 5.0, 7.0], "HSE06-D3(BJ)": [-2.4, 1.4, 4.0], "ωB97M-V": [0.1, 3.5, 5.7], "spread": [6.8, 5.6, 4.7]}}}, "fastest_reaction_by_r²SCAN+rVV10_at_250_C": {"equation": "O–H* + TiCl₄ → O–TiCl₃* + HCl", "doubts": ["Some of these results are doubtful; see the notes after them."], "sort": "exchange of its Cl with the face's O–H", "lengths_at_its_top_Å": {"O–H, parting": 1.33, "H–Cl, forming": 1.46, "Ti–O, forming": 1.98}, "barrier_eV": {"r²SCAN+rVV10": 0.48, "rev-vdW-DF2": 0.42, "optB88-vdW": 0.43, "HSE06-D3(BJ)": 0.5, "ωB97M-V": 0.6, "spread": "0.18 eV (38%)"}, "top_eV": {"r²SCAN+rVV10": -1.08, "rev-vdW-DF2": -0.8, "optB88-vdW": -1.0, "HSE06-D3(BJ)": -1.3, "ωB97M-V": -0.98, "spread": "0.50 eV (46%)"}, "reaction_energy_with_the_by_product_in_the_gas_eV": {"r²SCAN+rVV10": -0.79, "rev-vdW-DF2": -0.64, "optB88-vdW": -0.76, "HSE06-D3(BJ)": -1.06, "ωB97M-V": -0.86, "spread": "0.42 eV (53%)"}, "desorption_barrier_of_the_by_product_eV": {"r²SCAN+rVV10": 0.48, "rev-vdW-DF2": 0.38, "optB88-vdW": 0.49, "HSE06-D3(BJ)": 0.46, "ωB97M-V": 0.47, "spread": "0.11 eV (23%)"}, "vibrations": "calculated", "log10_prefactor_per_second_at_250_C": 13.1, "notes_on_the_results": {"doubts": ["One of its bonds parts where no saddle was located, so its saddle is that of another stage."]}}, "log10_rate_of_the_fastest_reaction_per_site_per_second": {"r²SCAN+rVV10": [4.3, 4.2, 4.2], "rev-vdW-DF2": [4.3, 4.2, 4.2], "optB88-vdW": [4.3, 4.2, 4.2], "HSE06-D3(BJ)": [4.3, 4.2, 4.2], "ωB97M-V": [4.3, 4.2, 4.2], "spread": [0.0, 0.0, 0.0]}, "other_reactions": [{"equation": "TiCl₄ → TiCl₃* + Cl*", "r²SCAN+rVV10": {"top_eV": -1.08, "reaction_energy_eV": -1.22}, "notes_on_the_results": {"doubts": ["At 250 °C its product mostly falls back."]}}], "notes_on_the_results": {"doubts": ["The bound molecule has a bond far longer than in the gas (Ti–Cl, by 22%), so it's only loosely called whole."]}}}, "comparison": {"about": "These are calculated steps on ideal slabs, and no forecast of whether or where a film grows, even where the methods agree. A rule that we built on such steps called 22 of 50 published cases of selective deposition rightly (44%), where always saying “no selectivity” gets 25. What follows comes from the same states as the rates above. The precursor's uptake is how often an empty site gains it for at least a second. Where the bound molecule stays that long, every collision is assumed to count, less any that a calculated saddle before that state turns back. Otherwise it's the collisions times the chance of its likeliest reaction that leaves its central atom there. It has a range where a product can fall back or carry that atom off, or where the whole molecule, if it ignored its neighbours, would fill most sites but leaves within a second, as the further step that uses that state up takes a second or no time. Where r²SCAN+rVV10 has a by-product leave within that second, its calculated exit is the further step, and gives no range.", "log10_of_the_precursor's_uptake_on_Ru(0001)_over_that_on_TiO₂": {"r²SCAN+rVV10": [0.0, 0.0, 0.0], "rev-vdW-DF2": [0.0, 0.0, 0.0], "optB88-vdW": [0.0, 0.0, 0.0], "spread": [0.0, 0.0, 0.0]}, "at_250_C": "By r²SCAN+rVV10, on Ru(0001) the precursor binds by 3.5 eV and stays, and is assumed to be taken up at every collision, which is an upper limit, as any barrier on its way in is left out. On TiO₂ the precursor is taken up by reacting (O–H* + TiCl₄ → O–TiCl₃* + HCl), at about 10^4 s⁻¹. On TiO₂ part of that reaction's way has no calculated top, so the rate may be too high. Its calculated uptake is within tenfold on the two by all 3 methods. It's over 1 s⁻¹ on both by all 3 methods."}, "run_times": {"about": "Measured hours of all the calculations that this pair draws on, most of which other records share. A card is a GPU.", "programs": ["dft", "dft", "PET-MAD-S 1.6.0", "simple-dftd3 1.7"], "r²SCAN+rVV10": {"core_hours": 187.9}, "rev-vdW-DF2": {"core_hours": 27.98}, "optB88-vdW": {"core_hours": 13.05}, "HSE06-D3(BJ)": {"core_hours": 13.19, "card_hours": 0.03}, "ωB97M-V": {"core_hours": 105.68, "card_hours": 0.06}, "searches, and other runs": {"core_hours": 109.68, "card_hours": 0.06}}}